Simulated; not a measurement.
{"formula": "Ag2V4O11", "space_group": "C2/m", "property": "relaxed structure and formation energy", "method": {"name": "r²SCAN", "program": "dft", "known_error": "On oxides and halides in our tests, it missed measured formation enthalpies by 0.07 eV per atom and volumes by 1% on average. Its competing phases and elements may have used any of our builds. Put on one zero, their energies agreed within 0.13 meV per atom in nine of ten, but about one magnetic run in fifty ended in another state."}, "notes": ["The hull is built from a list of measured and predicted phases of these elements, in the same method. Most of those were relaxed by a learned potential and then loosely by DFT, which in a few left the potential's cell as it was.", "In our tests the cohesive energies of 22 transition metals missed by 0.4 eV per atom on average, and a compound carries its elements' errors in proportion.", "A label such as V1 counts that element's sites, in the structure's order.", "The formation energy is relative to fcc Ag, bcc V and O₂ molecules.", "Our list of phases has no other structure of this formula, so none was compared.", "r²SCAN puts Cu's and Ag's filled d levels too high, so such a compound's gap is typically 0.8 to 1.5 eV too narrow, and can close."], "values": {"formation_energy_eV_per_atom": -2.115, "energy_above_hull_meV_per_atom": 4, "cohesive_energy_eV_per_atom": 5.39, "band_gap_eV": 0.82, "gap_is_direct": false, "least_direct_gap_eV": 1.0, "density_g_per_cm3": 4.86, "volume_Å3_per_atom": 11.97, "magnetic_order": "none", "dimensions_of_bonding": 3, "is_polar": false, "nearest_neighbours_Å": {"V–O": 1.6, "Ag–O": 2.31}, "neighbours": {"Ag": "5 O (1 at 2.31, 2 at 2.38 and 2 at 2.39 Å) [distorted AgO₅ square pyramid]", "V1": "6 O (4 at 1.60 to 1.86 and 2 at 2.13 to 2.28 Å) [VO₆ octahedron, uneven bonds, angles 72 to 107°]", "V2": "6 O (4 at 1.63 to 1.86, 1 at 2.13 and 1 at 2.46 Å) [VO₆ octahedron, uneven bonds, angles 76 to 103°]", "O1": "2 V at 1.78 Å (180° apart)", "O2": "4 V (2 at 1.86, 1 at 2.28 and 1 at 2.46 Å, the nearest two 145° apart)", "O3": "1 V at 1.60 Å and 1 Ag at 2.31 Å (V–O–Ag 147°)", "O4": "2 V at 1.73 and 2.13 Å (120° apart) and 2 Ag at 2.38 Å", "O5": "3 V (2 at 1.86 and 1 at 2.13 Å, the nearest two 144° apart)", "O6": "1 V at 1.63 Å and 2 Ag at 2.39 Å"}, "shortest_distances_of_other_pairs_Å": {"V–V": 3.22, "Ag–V": 3.51, "Ag–Ag": 3.54}, "lowest_mixture_of_other_formulas": [{"formula": "AgV3O8", "space_group": "P2_1/m", "share_of_atoms": 0.706, "formation_energy_eV_per_atom": -2.23, "structure_is_from": "the Materials Project"}, {"formula": "AgVO3", "space_group": "Cm", "share_of_atoms": 0.294, "formation_energy_eV_per_atom": -1.854, "structure_is_from": "the Materials Project"}], "energy_above_that_mixture_meV_per_atom": 4}, "measured": ["Measured at an unlisted temperature: a = 15.294 Å, b = 3.582 Å, c = 9.537 Å and β = 127.86° (Onoda and Kanbe, Journal of Physics Condensed Matter, 2001; COD 1509687). The relaxed volume is 1.4% smaller. In the measured cell, the relaxed fractional coordinates put every atom within 0.12 Å of its measured place.", "Measured on V4Ag2O11 (C2/m): band gap 2.1 eV (nanostructure, UV-vis absorption).", "Measured: volume 12.13 Å³/atom (diffraction)."], "structure": {"cell": {"a": 15.271, "b": 3.542, "c": 9.449, "beta": 127.24}, "sites": [["Ag", "4i", 0.1172, 0, 0.7261], ["V", "4i", 0.1461, 0, 0.15], ["V", "4i", 0.3663, 0, 0.5776], ["O", "2a", 0, 0, 0], ["O", "4i", 0.1652, 0, 0.4092], ["O", "4i", 0.1782, 0, 0.0172], ["O", "4i", 0.3187, 0, 0.3584], ["O", "4i", 0.3465, 0, 0.7819], ["O", "4i", 0.5005, 0, 0.3119]], "relaxed_in": "r²SCAN", "before_relaxation": {"source": "a measured one from the Crystallography Open Database", "space_group": "C2/m", "cell": {"a": 15.294, "b": 3.582, "c": 9.537, "beta": 127.86}, "sites": [["Ag", "4i", 0.1197, 0, 0.7286], ["V", "4i", 0.1493, 0, 0.1554], ["V", "4i", 0.3664, 0, 0.5827], ["O", "2a", 0, 0, 0], ["O", "4i", 0.1671, 0, 0.407], ["O", "4i", 0.1805, 0, 0.0217], ["O", "4i", 0.3245, 0, 0.3674], ["O", "4i", 0.3453, 0, 0.7835], ["O", "4i", 0.4997, 0, 0.2987]]}}, "notes_on_the_results": {"notes": ["DFT reaches this structure both by itself and after a learned potential has taken the relaxation's first steps. No distortion of lower symmetry was looked for, except any that an order of spins or orbitals brings, so the crystal may be unstable against one.", "Through its 5 O, Ag shares edges with 2 Ag, and corners with 7 V. Through its 6 O, V1 shares edges with 3 V, and corners with 3 Ag and 3 V (V–O–V 144 to 180°). Through its 6 O, V2 shares edges with 5 V, and corners with 4 Ag and 2 V (V–O–V 145°).", "The relaxed crystal is itself among the listed phases, one from the Materials Project, and the Materials Project or the COD lists a sample in its space group.", "No lower state came from starting with parallel or opposed spins.", "The band gap is indirect, from a point near k = (1.01, 0.28, −0.47) to the zone-boundary point k = (0, 0, 0.5). The least direct gap lies at the zone-boundary point k = (0, 0, 0.5). Here k is in the reciprocal axes of the conventional cell."]}, "run_times": {"relaxation_and_ground_state": ["r²SCAN single point, 9 runs: from 7 s (17 atoms, 96 k-points, light settings) to 26 s (34 atoms, 48 k-points, spin-polarised, light settings) on 4 vCPUs, summing to 2.5 min.", "r²SCAN relaxation (17 atoms, 81 k-points, 10 steps): 13 s on 16 vCPUs (Intel Xeon).", "r²SCAN relaxation (17 atoms, 48 k-points, 6 steps): 22 s on 4 vCPUs (Intel Xeon Platinum 8488C).", "r²SCAN single point with band energies, 2 runs (17 atoms, 120 k-points): 26 s (bands at 15 k-points) and 32 s (bands at 178 k-points) on 4 vCPUs (Intel Xeon).", "r²SCAN single point with band energies (17 atoms, 120 k-points, bands at 52 k-points): 6 s on 16 vCPUs (AMD EPYC).", "Together these used 20 vCPU-minutes."]}}